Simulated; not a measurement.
{"formula": "CeRuSn", "space_group": "C2/m", "property": "orbital make-up of the electronic states", "method": {"name": "r²SCAN, with Löwdin's projections of the states", "program": "our DFT code", "known_error": "In our tests on 61 crystals, our DFT code and VASP agreed within 0.05 eV on a centre and 1 point on a share nine times in ten, but another choice of orbitals often changes a share by 10 to 60% of itself, and typically moves a centre by 0.1 eV, or by 0.3 for an early metal's d and 0.7 for a metal's p."}, "notes": ["Our DFT code projects the states on free atoms' orbitals, made orthogonal by Löwdin's method, and our own script averages over energy, so counts and shares are approximate.", "A shell's centre is the mean energy of the middle 80% of its filled states, over all its element's atoms, and its marks are the means around their 10% and 90% points. Its count includes its share of the bonds, so a formally empty shell has one too.", "Energies are from the Fermi level, and states are counted down to −12 eV, or −17 for Ce 5d, Sn 5s and Sn 5p. A shell may have gaps between its marks, so its centre is a mean and needn't be a level. Weight in a distant band can pull a mark far out, and the centre too.", "Densities of states are of both spins, and are converged to about 5%, except beside narrow peaks and in dips. Those at the Fermi level are averaged over about 0.1 eV, so beside a steep edge they take in its tail.", "The rest of the states lies in shells that aren't named, such as most elements' outer s, or in no orbital, as between the atoms. Most metals' empty p shells aren't projected on, so their neighbours' counts and shares take in part of that weight.", "The d shell of Ce is wide enough to take in part of the neighbours' states, so its weight in the filled states and at the Fermi level can be too high.", "These states are calculated without spin–orbit coupling, which would split Ce 4f and Sn 5p.", "The remaining notes are on the crystal's structure and ground state.", "r²SCAN leaves the 4f electron of trivalent Ce at the Fermi level, which can make an insulator a metal. A partly filled 4f shell has several states in r²SCAN, and a calculation can end in one that is up to 0.1 eV per atom above the lowest."], "structure": {"cell": {"a": 11.83, "b": 4.826, "c": 5.003, "beta": 106.02}, "sites": [["Ce", "4i", 0.1347, 0, 0.3368], ["Ru", "4i", 0.1872, 0, 0.8074], ["Sn", "4i", 0.4141, 0, 0.1744]], "relaxed_in": "r²SCAN", "starting_structure": "a calculated one from the Materials Project"}, "values": {"filled_shells": {"Ce 5d": {"electrons_per_atom": 2.4, "centre_eV": -2.83, "lower_mark_eV": -5.7, "upper_mark_eV": -0.8}, "Ce 4f": {"electrons_per_atom": 1.1, "centre_eV": -1.54, "lower_mark_eV": -3.3, "upper_mark_eV": -0.2}, "Ru 4d": {"electrons_per_atom": 7.3, "centre_eV": -2.81, "lower_mark_eV": -4.1, "upper_mark_eV": -1.4}, "Sn 5s": {"electrons_per_atom": 1.3, "centre_eV": -7.99, "lower_mark_eV": -9.2, "upper_mark_eV": -4.0}, "Sn 5p": {"electrons_per_atom": 2.6, "centre_eV": -2.99, "lower_mark_eV": -5.2, "upper_mark_eV": -0.9}}, "states_at_the_fermi_level_per_eV_per_atom": 0.6, "mean_states_per_eV_per_atom_in_ranges_from_the_fermi_level": {"−1.5 to 0 eV": 0.61, "−0.3 to 0 eV": 0.5, "0 to 0.3 eV": 1.84, "0 to 1.5 eV": 3.28}, "shares_at_the_fermi_level_percent": {"Ce 4f": 58, "Ce 5d": 14, "Ru 4d": 11, "Sn 5p": 10, "Sn 5s": 1, "the rest": 6}, "states_at_the_fermi_level_per_eV_per_atom_of_its_element": {"Ce 5d": 0.24, "Ce 4f": 1.05, "Ru 4d": 0.2, "Sn 5s": 0.017, "Sn 5p": 0.18}}, "ground_state": {"method": "r²SCAN", "program": "our DFT code", "energy_above_hull_meV_per_atom": 0, "magnetic_order": "none"}, "notes_on_the_results": {"notes": ["Within 1.5 eV of the Fermi level the density of states, per eV and atom and averaged over about 0.1 eV, is highest (6.80) at +0.45 eV. It stays above half of that from +0.28 to +0.88 eV. Within 1.5 eV of the Fermi level it is lowest (0.49) at −0.10 eV."]}, "run_times": {"this_property": ["Our DFT code, r²SCAN single point with density of states (6 atoms, 8×8×8 k-mesh, 3,150-point k-mesh for the density of states): 40 s on 16 vCPUs (AMD EPYC)."]}}